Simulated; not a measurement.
{"formula": "TaNbGaC", "space_group": "P6_3mc", "property": "electric field gradients and quadrupole couplings", "method": {"name": "r²SCAN", "program": "dft", "known_error": "In our tests on 74 crystals, 83 quadrupole couplings of various elements lay typically 10% from the measured ones, and within 25% four times in five, though small ones can be far off."}, "notes": ["The gradients are for atoms at rest. Vzz is the tensor's principal value of largest size. A coupling is the size of eQVzz/h, for the isotope's tabulated quadrupole moment Q (Stone, IAEA, INDC(NDS)-0833, 2021).", "Spin–orbit coupling is left out, which can move the gradients at and beside Ta. In our tests it moved some heavy elements' by next to nothing, and Bi's in Bi₂Se₃ by over half."], "caution": "Some of these results are doubtful; see the notes after them.", "structure": {"cell": {"a": 3.121, "c": 13.568}, "sites": [["Ta", "2b", "1/3", "2/3", 0], ["Nb", "2b", "1/3", "2/3", 0.3191], ["Ga", "2b", "1/3", "2/3", 0.6594], ["C", "2a", 0, 0, 0.4109]], "relaxed_in": "r²SCAN", "starting_structure": "a calculated one from the Open Quantum Materials Database"}, "values": {"sites": {"Ta": {"Vzz_1e21_V_per_m2": 8.87, "asymmetry": 0.0, "isotope": "181Ta", "quadrupole_coupling_size_MHz": 680, "highest_NQR_line_MHz": 146}, "Nb": {"Vzz_1e21_V_per_m2": 3.42, "asymmetry": 0.0, "isotope": "93Nb", "quadrupole_coupling_size_MHz": 26.5, "highest_NQR_line_MHz": 4.41}, "Ga": {"Vzz_1e21_V_per_m2": -13.3, "asymmetry": 0.0, "Vzz_axis": "along c", "isotope": "69Ga", "quadrupole_coupling_size_MHz": 55.0, "highest_NQR_line_MHz": 27.5}, "C": {"Vzz_1e21_V_per_m2": 0.15, "asymmetry": 0.0}}}, "ground_state": {"method": "r²SCAN", "program": "dft", "energy_above_hull_meV_per_atom": 9, "magnetic_order": "none"}, "notes_on_the_results": {"notes": ["By Löwdin's projections, Ga's p orbital along the axis of Vzz holds 0.99 electrons, and the two across it 0.65 each on average. These counts move charge from anions to cations, so they compare only between sites with like neighbours, and to about 0.03 electron. They can explain a change of tens of percent in a gradient, but no smaller one.", "At Ta, Nb and C, a coarser mesh of k-points may change the gradient by up to a quarter, or by 0.04 × 10²¹ V/m² where it is small."]}, "run_times": {"this_property": ["r²SCAN single point with electric field gradients (8 atoms, 4,056 k-points): 17 s on 16 vCPUs (Intel Xeon).", "r²SCAN single point with electric field gradients (8 atoms, 2,000 k-points): 16 s on 4 vCPUs (AMD EPYC).", "r²SCAN single point (8 atoms, 1,024 k-points): 16 s on 4 vCPUs (AMD EPYC).", "Together these used 6.7 vCPU-minutes."]}}